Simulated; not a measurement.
{"series": "B in the voids of amorphous W–N", "what_changes": "the share of N", "about": "These values are gathered from the members' own records, and the series may have further members that aren't given here. A pair of members is compared in the methods that have both. The methods disagree on it if two put it in opposite orders, each by more than any stated margin, and it's otherwise too close to tell if one is within that margin. Signs are counted likewise. A percentage is null where the mean size is within the margin. Agreement between methods doesn't show that they're right.", "quantities": [{"quantity": "the mean solution energy of an extra atom that was put into a void, against its element, in eV", "methods_and_checks": ["Plane-wave PAW DFT, on paths that a learned potential proposed, in cells of 100 to 120 atoms that learned potentials quenched. The other methods are single points on them, and PBEsol's and RPBE's are scaled to their own volumes. This missed its check. It rests on three loose measurements of Cu's activation energy, with a mark of 25% on average. The last probably includes the energy of solution, and our mean top over the element is 58% under it. We found no value that we could use for amorphous Ta–N, Ta–Si–N, Ti–Si–N, W–N or a carbide. In 32 scored cases in metallic glasses the same barrier was on average 53% off, and too low in all. So these single hops' barriers and rates shouldn't be taken for those of long-range diffusion. No solution energy was checked. Sites differ, so in nitrides and carbides a case's mean solution energy has a standard error of about 0.24 eV (34% of its typical size), and its mean barrier one of 0.23 eV (18%). In other hosts those are 0.16 eV (26%) and 0.18 eV (16%)."], "members": [{"member": "amorphous W₄N", "PBEsol": -0.12, "RPBE": -0.03}, {"member": "amorphous W₂N", "note": "Its record has doubts on 3 of 6 places.", "r²SCAN": 0.2, "PBEsol": 0.12, "RPBE": 0.29}, {"member": "amorphous WN", "note": "Its record has doubts on 1 of 6 places.", "r²SCAN": 0.08, "PBEsol": 0.02, "RPBE": 0.26}]}, {"quantity": "the mean barrier of the lowest single hop that was found from where it came to rest, in eV", "methods_and_checks": ["Plane-wave PAW DFT, on paths that a learned potential proposed, in cells of 100 to 120 atoms that learned potentials quenched. The other methods are single points on them, and PBEsol's and RPBE's are scaled to their own volumes. This missed its check. It rests on three loose measurements of Cu's activation energy, with a mark of 25% on average. The last probably includes the energy of solution, and our mean top over the element is 58% under it. We found no value that we could use for amorphous Ta–N, Ta–Si–N, Ti–Si–N, W–N or a carbide. In 32 scored cases in metallic glasses the same barrier was on average 53% off, and too low in all. So these single hops' barriers and rates shouldn't be taken for those of long-range diffusion. No solution energy was checked. Sites differ, so in nitrides and carbides a case's mean solution energy has a standard error of about 0.24 eV (34% of its typical size), and its mean barrier one of 0.23 eV (18%). In other hosts those are 0.16 eV (26%) and 0.18 eV (16%)."], "members": [{"member": "amorphous W₄N", "r²SCAN": 1.01, "PBEsol": 0.95, "RPBE": 0.91}, {"member": "amorphous W₂N", "note": "Its record has doubts on 3 of 6 places.", "r²SCAN": 1.14, "PBEsol": 1.07, "RPBE": 1.07}, {"member": "amorphous WN", "note": "Its record has doubts on 1 of 6 places.", "r²SCAN": 1.51, "PBEsol": 1.35, "RPBE": 1.29}], "agreement": {"margin": 0.05, "all methods": {"on_each_member's_sign": {"agree": 3, "disagree": 0}, "on_each_pair's_order": {"agree": 3, "disagree": 0}}, "PBEsol against r²SCAN": {"on_each_member's_sign": {"agree": 3, "disagree": 0}, "on_each_pair's_order": {"agree": 3, "disagree": 0}, "mean_difference": -0.0967, "mean_absolute_difference_as_percent_of_the_mean_size": 7.9, "mean_absolute_difference_in_changes_between_members_as_percent_of_their_mean_size": 20.0}, "RPBE against r²SCAN": {"on_each_member's_sign": {"agree": 3, "disagree": 0}, "on_each_pair's_order": {"agree": 3, "disagree": 0}, "mean_difference": -0.13, "mean_absolute_difference_as_percent_of_the_mean_size": 10.7, "mean_absolute_difference_in_changes_between_members_as_percent_of_their_mean_size": 30.0}}}, {"quantity": "the mean energy at that hop's top, against the guest's element, in eV", "methods_and_checks": ["Plane-wave PAW DFT, on paths that a learned potential proposed, in cells of 100 to 120 atoms that learned potentials quenched. The other methods are single points on them, and PBEsol's and RPBE's are scaled to their own volumes. This missed its check. It rests on three loose measurements of Cu's activation energy, with a mark of 25% on average. The last probably includes the energy of solution, and our mean top over the element is 58% under it. We found no value that we could use for amorphous Ta–N, Ta–Si–N, Ti–Si–N, W–N or a carbide. In 32 scored cases in metallic glasses the same barrier was on average 53% off, and too low in all. So these single hops' barriers and rates shouldn't be taken for those of long-range diffusion. No solution energy was checked. Sites differ, so in nitrides and carbides a case's mean solution energy has a standard error of about 0.24 eV (34% of its typical size), and its mean barrier one of 0.23 eV (18%). In other hosts those are 0.16 eV (26%) and 0.18 eV (16%)."], "members": [{"member": "amorphous W₄N", "r²SCAN": 1.0, "PBEsol": 0.84, "RPBE": 0.88}, {"member": "amorphous W₂N", "note": "Its record has doubts on 3 of 6 places.", "r²SCAN": 1.34, "PBEsol": 1.19, "RPBE": 1.36}, {"member": "amorphous WN", "note": "Its record has doubts on 1 of 6 places.", "r²SCAN": 1.59, "PBEsol": 1.37, "RPBE": 1.56}], "agreement": {"margin": 0.05, "all methods": {"on_each_member's_sign": {"agree": 3, "disagree": 0}, "on_each_pair's_order": {"agree": 3, "disagree": 0}}, "PBEsol against r²SCAN": {"on_each_member's_sign": {"agree": 3, "disagree": 0}, "on_each_pair's_order": {"agree": 3, "disagree": 0}, "mean_difference": -0.177, "mean_absolute_difference_as_percent_of_the_mean_size": 13.5, "mean_absolute_difference_in_changes_between_members_as_percent_of_their_mean_size": 11.9}, "RPBE against r²SCAN": {"on_each_member's_sign": {"agree": 3, "disagree": 0}, "on_each_pair's_order": {"agree": 3, "disagree": 0}, "mean_difference": -0.0433, "mean_absolute_difference_as_percent_of_the_mean_size": 4.3, "mean_absolute_difference_in_changes_between_members_as_percent_of_their_mean_size": 23.7}}}]}